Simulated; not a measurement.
{"property": "capture of carriers at a defect's level", "host": "monoclinic HfO₂", "formula": "HfO2", "space_group": "P2_1/c", "defect": "an interstitial Ag", "symbol": "Ag_i", "level": "(+1/0)", "series": ["Capture at the levels of Ag_i in monoclinic HfO₂", "Capture at the (+1/0) level of Ag_i in monoclinic HfO₂, alone and with a neighbouring defect", "Capture at the (+1/0) level of interstitials in monoclinic HfO₂", "Capture at the (+1/0) level of interstitial Ag, in several hosts"], "method": "Every value is calculated by DFT, and not measured, in our plane-wave PAW DFT code. Each is under its method's name: the screened hybrid HSE06; DD-r²SCAN, which is r²SCAN with a share of 1/ε∞ = 0.22 of unscreened exact exchange; the middle-range hybrid HISS; or plain r²SCAN, whose gap is too narrow. The cell has 144 sites, on r²SCAN's lattice, with one mean-value k-point and smooth cutoffs centred on 510 eV (HSE06 and HISS) and 540 eV (DD-r²SCAN and r²SCAN). Each charge's start came from a search of many sites, shapes and spins in r²SCAN and HSE06. HSE06 relaxed those starts. To find two states that a downhill path joins, one charge's structure is then given the other charge and relaxed. Each method relaxed both states at those spins, and followed each along the line through the minima, with closed shells kept unpolarised. Lower electronic states were searched for at both minima's structures, and not at the other points. The points take a looser SCF tolerance than the default, which moved a test's energy by under 0.2 meV. Where the carrier leaves its orbital on the defect, the difference of the two curves is extended as a straight line. Levels have Kumagai and Oba's correction (Phys. Rev. B 89, 195205), and count from that method's own band edges. The ions beyond the cell are added, as a second vibration that a point charge displaces, to the relaxation energies, Huang–Rhys factors, light, barriers and cross-sections. Cross-sections follow Alkauskas, Yan and Van de Walle (Phys. Rev. B 90, 075202), on each method's anharmonic curves. All take HSE06's electron–phonon coupling with the bands within 26 meV of the edge, uncorrected for the cell's charge, and a point charge's Sommerfeld factor at HSE06's harmonic mean mass. That analysis is by our own code. There is no spin–orbit coupling, dispersion term, vibrational entropy or narrowing of the gap by vibrations.", "lab_check": {"result": "This kind missed most of the marks that were set before it was compared with measurements. Only its levels passed. The figures are HSE06's, mostly for Si, Ge and GaN, and no gate oxide or silicon nitride was checked.", "levels": "Passed in HSE06 and DD-r²SCAN, and missed in the other two. 55 of 57 were found, and missed by 0.13 eV on average (10% of the gap), and by up to 0.67. DD-r²SCAN's missed by 0.13, HISS's by 0.18 and r²SCAN's by 0.28. Differences within a host missed by 0.14 eV, which is 90% of their mean size, though those over 0.2 eV had the right sign in 93% of pairs. The only three in oxides (Ga₂O₃ and ZnO) were all about 0.4 eV too shallow (34 to 71% of their depth). HSE06's gaps of GaN and AlN are 8% too narrow, and the other hybrids' 5 to 16% too wide. Oxides' gaps may be further off.", "relaxation_energies": "Missed. 20 were too large by 0.17 eV on average (53% of the measured mean), as an offset and not a factor, and the other hybrids' were larger still. In GaN about 0.07 eV of that comes from how the measured ones are defined. Changes within a host were good to 28%, and those over 0.1 eV had the right sign in 96% of pairs. Ten phonon energies were 37% too low, largely as they leave out the ions beyond the cell.", "light": "Missed. All 16 energies were too low, by 0.45 eV on average (17%; DD-r²SCAN's missed by 12% and HISS's by 11%) and by up to 1.3 in ZnO, though changes over 0.2 eV within a host all had the right sign. Ten widths in GaN were within 11% on average, but their order was unreliable.", "cross_sections": "Missed badly. 30 of 44 got a value. The 16 that release under three times their relaxation energy were off by a median factor of 10, and by up to 10⁵. The other 14 were off by a median factor of about 6,000, and by up to 10¹⁰ or more, nearly all too low, as were all 7 at attractive centres.", "barriers": "Missed. The cross-sections' own had a value for only 11, which missed by 0.02 eV on average, or as much as their size. Of the 16 classical barriers on the curves, 8 were under 0.1 eV, and the rest were 0.12 to 2.3 eV. So a high barrier or a small cross-section here doesn't show that the real capture is slow."}, "known_error": "A random sample, of 69 levels of 25 defects, was repeated in HSE06 in a cell about twice as large, at one k-point. In gaps over 2 eV the levels moved by 0.3% of the gap on average, the relaxation energies by 1.5% of their mean and the barriers by 5% of theirs. In narrower gaps those were 1.3%, 7% and 27%, the last mostly in a few cases. Cross-sections typically moved under twofold, but at worst by over 10⁵ (in Ge). By the later, fuller set of those repeats, about one in nine distances between the minima, and one in seven Huang–Rhys factors, moved by 10% or more. Searching 26 crossings in all coordinates changed their barriers by about 20% of their mean, and lowered 5 by over 0.1 eV. In a small cell, VASP's HSE06 repeated 172 sums of the two relaxation energies to 0.3% of their mean in the wider gaps, and to 0.5% in the narrower. In one more it ended in another electronic state, and was 55% higher. A barrier that rests on an extended curve is rough. Searching 47 defects again, with three times the random moves, found a state that was over 0.1 eV lower at 5 of their 154 stable charges (3%), all in oxides.", "definitions": "Q is the mass-weighted distance along the straight line from the higher charge's minimum (x = 0) to the lower's (x = 1). A charge's relaxation energy is its energy at the other's structure above its own minimum. Its phonon energy is from the cell's curvature along Q about that minimum, and its Huang–Rhys factor counts the phonons in its relaxation. A barrier on the curves is the least classical energy at which the two states meet, with the carrier at its band's edge. Tunnelling or a crossing off the line can make a real activation energy far lower, and a repulsive centre's field adds to it. Marcus's is (released − λ)²/4λ, for the mean relaxation energy λ, where the two are within twofold. A capture is inverted if it releases more than the final charge's relaxation energy. Light's energies are vertical ones, between the level and that band's edge. They're given where they lie in the gap and both charges keep the carrier on the defect, and don't show that it glows. A width is at half height, for a Gaussian. It takes one vibration along the line for all those in the cell, and so is narrower than they would give wherever soft and stiff ones both take part. A cross-section is for direct capture by many phonons alone, into one final structure, and is the coefficient over √(3kT/m), with the density-of-states mass. It leaves out capture through excited or hydrogen-like states, other vibrations, Auger capture and light, so a real one can be far larger. The carrier is taken to be in its band, though many oxides trap holes by themselves. A host's atom between the sites, with an empty site beside it, has sometimes just swung aside by about 1 Å, with its bonds whole. A small v is a vacancy.", "notes_with_values_in_HSE06_unless_they_name_another_method": ["In this host HSE06 traps a hole with no defect, about 0.11 eV from its band's edge. So a defect binds one only by as much as its level is deeper than that.", "Some of these results are doubtful; see the notes after them."], "band_gap_eV": {"HSE06": 5.72, "DD-r²SCAN": 6.58, "HISS": 6.58, "r²SCAN": 4.59}, "level_above_valence_band_eV": {"HSE06": 4.98, "DD-r²SCAN": 5.52, "HISS": 5.77, "r²SCAN": 4.13}, "distance_between_the_minima_u½Å": {"HSE06": 2.68, "DD-r²SCAN": 2.72, "HISS": 2.72, "r²SCAN": 2.62}, "longest_move_of_an_atom_Å": {"HSE06": 0.15, "DD-r²SCAN": 0.15, "HISS": 0.15, "r²SCAN": 0.16}, "part_of_each_relaxation_energy_from_ions_beyond_the_cell_eV": 0.28, "states": [{"charge": 1, "net_spin_μB": 0, "structure_in_HSE06": "One Ag lies between the sites, with 6 O at 2.13 to 2.65 Å and 3 Hf at 2.57 to 2.84 Å.", "relaxation_energy_eV": {"HSE06": 1.08, "DD-r²SCAN": 1.13, "HISS": 1.17, "r²SCAN": 0.99}, "phonon_energy_meV": {"HSE06": 31, "DD-r²SCAN": 31, "HISS": 32, "r²SCAN": 30}, "Huang_Rhys_factor": {"HSE06": 29.0, "DD-r²SCAN": 31.0, "HISS": 31.0, "r²SCAN": 27.0}}, {"charge": 0, "net_spin_μB": 1, "structure_in_HSE06": "One Ag lies between the sites, with 6 O at 2.13 to 2.60 Å and 4 Hf at 2.57 to 2.83 Å.", "relaxation_is_a_rough_one_from_an_extended_curve_in": "HSE06, DD-r²SCAN, HISS and r²SCAN", "relaxation_energy_eV": {"HSE06": 0.91, "DD-r²SCAN": 0.96, "HISS": 1.0, "r²SCAN": 0.84}, "phonon_energy_meV": {"HSE06": 29, "DD-r²SCAN": 30, "HISS": 30, "r²SCAN": 27}, "Huang_Rhys_factor": {"HSE06": 25.0, "DD-r²SCAN": 26.0, "HISS": 27.0, "r²SCAN": 24.0}}], "electron_capture": {"reaction": "Ag_i(+1) + e⁻ → Ag_i(0)", "centre": "attractive", "energy_released_eV": {"HSE06": 0.74, "DD-r²SCAN": 1.06, "HISS": 0.81, "r²SCAN": 0.45}, "barrier_rests_on_an_extended_curve_in": "HSE06, DD-r²SCAN, HISS and r²SCAN", "barrier_on_the_curves_eV": {"HSE06": 0.01, "DD-r²SCAN": 0.0, "HISS": 0.01, "r²SCAN": 0.05}, "Marcus's_barrier_eV": {"HSE06": 0.02, "DD-r²SCAN": 0.0, "HISS": 0.02, "r²SCAN": 0.06}, "absorbed_light_that_frees_the_carrier_eV": {"HSE06": 1.82, "DD-r²SCAN": 2.19, "HISS": 1.98, "r²SCAN": 1.44}, "doubts_on_the_cross_section": "A value over 2.7e-14 cm² passes what s-wave scattering allows at 300 K, so it only shows that the capture is very fast.", "direct_multiphonon_cross_section_at_300_K_cm²": {"HSE06": 7.5e-13, "DD-r²SCAN": 1e-12, "HISS": 6.9e-13, "r²SCAN": 1.6e-13}, "its_range_among_the_hybrids_in_decades": 0.2, "in_HSE06": {"coupling_eV_per_u½Å": 0.069, "coupling_taken_at": "Ag_i(0)", "Sommerfeld_factor_at_300_K": 10.0, "coefficient_at_300_K_cm³_per_s": 7e-06, "cross_section_cm²": {"150 K": 1.7e-12, "450 K": 4.5e-13}, "its_activation_energy_near_300_K_eV": -0.03}}, "hole_capture": {"reaction": "Ag_i(0) + h⁺ → Ag_i(+1)", "centre": "neutral", "energy_released_eV": {"HSE06": 4.98, "DD-r²SCAN": 5.52, "HISS": 5.77, "r²SCAN": 4.13}, "barrier_on_the_curves_eV": {"HSE06": "over 2.5", "DD-r²SCAN": "over 2.5", "HISS": "over 2.5", "r²SCAN": "over 2.5"}, "Marcus's_barrier_eV": {"HSE06": "over 2.5", "DD-r²SCAN": "over 2.5", "HISS": "over 2.5", "r²SCAN": "over 2.5"}, "emitted_light_eV": {"HSE06": 3.9, "DD-r²SCAN": 4.39, "HISS": 4.6, "r²SCAN": 3.14}, "its_width_at_0_K_eV": {"HSE06": 0.52, "DD-r²SCAN": 0.53, "HISS": 0.54, "r²SCAN": 0.5}, "doubts_on_the_cross_section": "In HSE06 the capture releases over three times its relaxation energy, where one vibration gives far too little, and other routes usually take over.", "direct_multiphonon_cross_section_at_300_K_cm²": {"HSE06": "under 1e-24", "DD-r²SCAN": "under 1e-24", "HISS": "under 1e-24", "r²SCAN": "under 1e-24"}, "in_HSE06": {"coupling_eV_per_u½Å": 0.0051, "coupling_taken_at": "Ag_i(0)", "Sommerfeld_factor_at_300_K": 1.0}}, "agreement_between_methods": {"the_level_lies": {"in the gap's upper half": "HSE06, DD-r²SCAN, HISS and r²SCAN"}, "the_lower_barrier_on_the_curves_is": {"the electron's": "HSE06, DD-r²SCAN, HISS and r²SCAN"}, "the_electron's_capture_is": {"not inverted": "HSE06, HISS and r²SCAN", "inverted": "DD-r²SCAN"}, "the_hole's_capture_is": {"inverted": "HSE06, DD-r²SCAN, HISS and r²SCAN"}, "range_of_λ_among_the_hybrids_as_percent_of_its_mean": 9}, "atoms_in_HSE06": {"orbital_that_takes_the_carrier": "By Löwdin's projections at x = 0.5 and one k-point, which can make like atoms differ, it has 19% on Hf1 (mostly d), 16% on Hf3 (mostly d), 15% on Ag1 (mostly s) and 7% on Hf4 (mostly d), and 4% on the half of the atoms that is furthest from the defect.", "bonds_and_near_distances_that_change_most_Å_from_+1_to_0": ["O4–Ag1 2.388 → 2.572", "Hf3–Ag1 2.877 → 2.752", "O5–Ag1 2.413 → 2.536", "O3–Ag1 2.204 → 2.319", "O7–Hf6 2.197 → 2.108", "O3–Hf5 2.121 → 2.061"], "columns": "atom | place at x = 0, in Å from the defect's middle | move to x = 1, in Å | moments at x = 0 and 1, in μB | Bader charges likewise", "nearest_atoms": ["Ag1 | 0.00 0.00 0.00 | -0.02 0.03 -0.12 | 0.00 0.21 | 0.52 0.20", "O1 | 0.64 1.35 -1.51 | 0.09 0.08 -0.09 | 0.00 0.08 | -1.31 -1.31", "O2 | 1.20 -1.70 -0.52 | -0.01 0.02 0.02 | 0.00 0.00 | -1.32 -1.32", "O3 | -1.87 -0.99 0.63 | -0.06 -0.07 0.01 | 0.00 0.06 | -1.37 -1.38", "O4 | -0.01 2.00 1.30 | -0.04 0.11 0.09 | 0.00 0.05 | -1.34 -1.35", "O5 | 0.53 -0.63 2.27 | 0.02 0.00 0.00 | 0.00 0.01 | -1.36 -1.36", "Hf1 | -1.27 0.52 2.17 | 0.03 -0.02 -0.07 | 0.00 0.15 | 2.71 2.64", "O6 | -1.34 -1.09 -2.00 | 0.00 -0.03 -0.03 | 0.00 0.02 | -1.41 -1.41", "Hf2 | 2.37 0.06 -1.19 | 0.00 0.02 -0.01 | 0.00 0.01 | 2.72 2.71", "O7 | -2.32 1.54 0.39 | -0.12 0.03 0.03 | 0.00 0.05 | -1.41 -1.42", "Hf3 | -0.74 2.71 -0.62 | 0.01 -0.06 0.04 | 0.00 0.14 | 2.76 2.66", "Hf4 | -2.96 0.05 -1.05 | 0.04 0.01 0.02 | 0.00 0.07 | 2.77 2.73", "Hf5 | -3.40 -2.12 1.55 | -0.02 -0.01 0.01 | 0.00 0.02 | 2.78 2.76", "Hf6 | -3.38 3.08 1.54 | 0.01 -0.01 0.02 | 0.00 0.02 | 2.77 2.77"]}, "curves_in_HSE06": {"columns": "x | Q in u½Å | the cell's energy in eV above its own minimum, of Ag_i(+1) | of Ag_i(0). Brackets mark a point that the curve leaves out, as one charge's electrons are changing their state there or before it, and a dash one that wasn't obtained.", "points": ["-1.75 | -4.68 | 2.608 | –", "-1.29 | -3.46 | 1.406 | –", "-0.85 | -2.29 | 0.605 | –", "-0.42 | -1.12 | 0.142 | (0.811)", "0.00 | 0.00 | 0.000 | (0.564)", "0.25 | 0.67 | 0.051 | 0.361", "0.50 | 1.34 | 0.201 | 0.171", "0.75 | 2.01 | 0.450 | 0.044", "1.00 | 2.68 | 0.797 | 0.000", "1.45 | 3.88 | 1.656 | 0.151", "1.89 | 5.06 | 2.793 | 0.607", "2.34 | 6.26 | 4.251 | 1.404", "2.81 | 7.53 | 6.088 | 2.601"]}, "repeats": {"HSE06_in_96_sites_at_one_k_point": {"note": "A relaxation energy is a rough one, from an extended curve.", "level_above_valence_band_eV": 4.99, "distance_u½Å": 2.76, "relaxation_energies_eV": [1.08, 0.92], "barriers_eV": {"electron": 0.01, "hole": "over 2.5"}}, "HSE06_in_288_sites_at_one_k_point": {"note": "A relaxation energy is a rough one, from an extended curve.", "level_above_valence_band_eV": 4.97, "distance_u½Å": 2.77, "relaxation_energies_eV": [1.08, 0.89], "barriers_eV": {"electron": 0.01, "hole": "over 2.5"}, "cross_sections_at_300_K_cm²": {"electron": 8.4e-13, "hole": "under 1e-24"}}}, "host_crystal": {"primitive_cell_Å": ["5.1136 0.0000 -0.0068", "0.0000 5.1816 0.0000", "-0.8647 0.0000 5.2237"], "supercell_matrix": [[-1, 2, -1], [1, 2, 1], [2, -1, -1]], "nearest_image_Å": 12.4, "means_over_directions_in_r²SCAN": {"optical_permittivity": 4.55, "static_permittivity": 17.6, "mean_longitudinal_optical_phonon_meV": 83}, "masses_of_one_band_and_valley_in_HSE06": {"electron": {"density_of_states": 1.6, "harmonic_mean": 1.3}, "hole": {"density_of_states": 3.1, "harmonic_mean": 2.7}}}, "notes_on_the_results": {"notes_with_values_in_HSE06_unless_they_name_another_method": ["Ag_i(0) is never the lowest charge (a negative U), by at least 0.19 eV: +1 and -1 are equal at 4.80 eV from the valence band's edge."]}, "run_times": ["HSE06 relaxation and search for lower electronic states in our DFT code, 3 runs (145 atoms): 28 to 30 s each on one H100.", "HSE06 in our DFT code: both charges' relaxations, the points of both curves, and the searches for lower electronic states, 3 runs (97 to 289 atoms): 142 to 716 s each on one H100.", "HSE06 relaxation of the perfect supercell, and band edges in the primitive cell, in our DFT code, 3 runs (96 to 288 atoms): 12 to 42 s each on one H200.", "HSE06 electron–phonon couplings with the band edges in our DFT code, 2 runs (145 to 289 atoms): 162 to 701 s each on one H100.", "DD-r²SCAN in our DFT code: both charges' relaxations, the points of both curves, and the searches for lower electronic states (145 atoms): 259 s on one H100.", "DD-r²SCAN relaxation of the perfect supercell, and band edges in the primitive cell, in our DFT code (144 atoms): 17 s on one H200.", "HISS in our DFT code: both charges' relaxations, the points of both curves, and the searches for lower electronic states (145 atoms): 251 s on one H100.", "HISS relaxation of the perfect supercell, and band edges in the primitive cell, in our DFT code (144 atoms): 49 s on one H200.", "r²SCAN in our DFT code: both charges' relaxations, the points of both curves, and the searches for lower electronic states (145 atoms): 1,939 s on 32 vCPUs (AMD EPYC 9755).", "r²SCAN relaxation of the perfect supercell, and band edges in the primitive cell, in our DFT code (144 atoms): 20 s on 32 vCPUs (AMD EPYC).", "HSE06 search for the two states' crossing in all coordinates, in our DFT code (145 atoms): 358 s on one H100.", "two points in the RPA on HSE06's orbitals in our DFT code, in the small cell, 2 runs (97 atoms): 306 to 2,366 s each on one H100."]}